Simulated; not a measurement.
{"formula": "TbRh2Ge2", "space_group": "I4/mmm", "property": "relaxed structure and formation energy", "method": {"name": "r²SCAN", "program": "our DFT code", "known_error": "On compounds of trivalent lanthanides with 4f in the core in our tests, it missed measured volumes by 1.5% and five formation enthalpies by 0.1 eV per atom on average. Its competing phases and elements may have used one too. Put on one zero, their energies agreed within 0.13 meV per atom in nine of ten, but about one magnetic run in fifty ended in another state."}, "notes": ["A learned potential took the relaxation's first steps, and DFT finished it. No distortion of lower symmetry was looked for, except any that an order of spins or orbitals brings, so the crystal may be unstable against one.", "The hull is built from a list of measured and predicted phases of these elements, in the same method. Most of those were relaxed by a learned potential and then loosely by DFT, which in a few left the potential's cell as it was.", "The states at the Fermi level are averaged over about 0.1 eV.", "The formation energy is relative to hcp Tb (taken without spin, though weak 5d moments would lower it by about 20 meV per atom), fcc Rh and diamond Ge.", "Tb is calculated as trivalent, with its 4f electrons held in the core, so their moment and levels are left out. Its PAW file is pslibrary's, regenerated with an added f projector that was set by agreement with VASP.", "Holding 4f in the core leaves false steps in formation energy from one lanthanide to the next. The energy above the hull mostly cancels these steps. A frozen 4f shell overstates the lanthanides' contraction. In our r²SCAN tests against measured cells, insulators' volumes were typically 2% too large with Pr or Nd and 1 to 2% too small with Dy to Tm, against 0.5% too large with Y, La or Lu."], "caution": "Some of these results are doubtful; see the notes after them.", "values": {"formation_energy_eV_per_atom": -0.967, "energy_above_hull_meV_per_atom": 0, "band_gap_eV": 0.0, "states_at_fermi_level_per_eV_per_atom": 0.49, "unenhanced_sommerfeld_coefficient_mJ_per_K2_per_mol_of_atoms": 1.15, "density_g_per_cm3": 9.73, "volume_Å3_per_atom": 17.4, "magnetic_order_without_4f_moments": "none", "dimensions_of_bonding": 3, "is_polar": false, "nearest_neighbours_Å": {"Rh–Ge": 2.44, "Tb–Ge": 3.17}, "neighbours": {"Tb": "8 Ge at 3.17 Å and 8 Rh at 3.30 Å", "Rh": "4 Ge at 2.44 Å, 4 Rh at 2.91 Å and 4 Tb at 3.30 Å", "Ge": "4 Rh at 2.44 Å, 1 Ge at 2.52 Å and 4 Tb at 3.17 Å"}, "lowest_mixture_of_other_formulas": [{"formula": "Tb4Rh7Ge6", "space_group": "Im-3m", "share_of_atoms": 0.68, "formation_energy_eV_per_atom": -1.011, "structure_is_by_analogy": true}, {"formula": "Tb2Rh3Ge5", "space_group": "C2/c", "share_of_atoms": 0.2, "formation_energy_eV_per_atom": -0.852, "structure_is_from": "the Materials Project"}, {"formula": "RhGe", "space_group": "Pnma", "share_of_atoms": 0.12, "formation_energy_eV_per_atom": -0.558, "structure_is_from": "the Materials Project"}], "energy_above_that_mixture_meV_per_atom": -42}, "measured": ["Measured at an unlisted temperature: a = 4.114 Å and c = 10.300 Å (Felner and Nowik, Journal of Physics and Chemistry of Solids 46, 681, 1985; COD 1537995). The relaxed volume is 0.2% smaller. In the measured cell, the relaxed fractional coordinates put every atom within 0.03 Å of its measured place.", "Measured: volume 17.43 Å³/atom (diffraction)."], "structure": {"cell": {"a": 4.109, "c": 10.305}, "sites": [["Tb", "2a", 0, 0, 0], ["Rh", "4d", 0, 0.5, 0.25], ["Ge", "4e", 0, 0, 0.3779]], "relaxed_in": "r²SCAN", "before_relaxation": {"source": "a measured one from the Crystallography Open Database", "space_group": "I4/mmm", "cell": {"a": 4.114, "c": 10.3}, "sites": [["Tb", "2a", 0, 0, 0], ["Rh", "4d", 0, 0.5, 0.25], ["Ge", "4e", 0, 0, 0.38]]}}, "notes_on_the_results": {"notes": ["Learned potentials relaxed some other structures of this formula and put them higher, and DFT didn't calculate them, so one may still be lower. The nearest is in space group P4/nmm, and is estimated to lie about 40 meV per atom higher.", "The relaxed crystal is itself among the listed phases, one from the Materials Project, and the Materials Project or the COD lists a sample in its space group.", "No lower state came from starting with parallel spins."]}, "run_times": {"relaxation_and_ground_state": ["Our DFT code, r²SCAN single point, 5 runs (5 atoms): from 6 s (400 k-points, light settings) to 18 s (128 k-points, spin-polarised) on 4 vCPUs, summing to 54 s.", "Our DFT code, r²SCAN relaxation (5 atoms, 512 k-points, 5 steps): 12 s on 4 vCPUs (AMD EPYC).", "Our DFT code, r²SCAN single point with band energies (5 atoms, 512 k-points, bands at 210 k-points): 17 s on 4 vCPUs (AMD EPYC).", "Together these used 5.5 vCPU-minutes."]}}